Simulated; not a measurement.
{"formula": "K2Hg2TeO6", "space_group": "C2/m", "property": "refractive index and optical absorption", "method": {"name": "r²SCAN by independent particles, moved to HSE06's gap, without excitons, local fields, phonons or spin–orbit coupling", "program": "dft", "known_error": "In our tests on 54 crystals with direct gaps over 1.2 eV, it missed the refractive index measured below the gap by 3% on average, while Abbe numbers were about a quarter too high, and absorption near the edge was often only half the measured."}, "notes": ["If p, d or f levels of Hg and Te form a band edge, spin–orbit coupling mixes them, which can brighten a weak or forbidden transition, though not one that parity forbids, and can shrink the spread between polarisations.", "The onsets share the error of HSE06's gap. In our tests on 150 semiconductors to which it gave 1 to 4 eV, HSE06 missed the measured gap by 0.3 eV on average, and was up to about 1 eV too narrow in ionic ones."], "caution": "Some of these results are doubtful; see the notes after them.", "values": {"refractive_index_at_long_wavelengths": 1.94, "electronic_permittivity": 3.75, "refractive_index_at_589_nm": 2.02, "refractive_index_at_589_nm_by_polarisation": {"nearly perpendicular to the ab plane": 1.88, "at 10° from a": 2.07, "along b": 2.09}, "birefringence_at_long_wavelengths": 0.176, "birefringence_at_589_nm": 0.214, "abbe_number": null, "onset_of_direct_absorption_at_1_per_μm_eV": 2.61, "onset_above_band_gap_eV": 0.63, "onset_of_direct_absorption_at_10_per_μm_eV": 3.89, "direct_absorption_at_589_nm_per_μm": 0.065, "efficiency_of_an_ideal_solar_cell_0.5_μm_thick_by_direct_absorption_percent": 8.5}, "structure": {"cell": {"a": 6.073, "b": 9.793, "c": 6.583, "beta": 112.28}, "sites": [["K", "4g", 0, 0.1831, 0], ["Hg", "4h", 0, 0.334, 0.5], ["Te", "2c", 0, 0, 0.5], ["O", "4i", 0.2134, 0, 0.3356], ["O", "8j", 0.1936, 0.1415, 0.6934]], "relaxed_in": "r²SCAN", "starting_structure": "a calculated one from the Alexandria database"}, "ground_state": {"method": "r²SCAN", "program": "dft", "energy_above_hull_meV_per_atom": 37, "magnetic_order": "none"}, "notes_on_the_results": {"notes": ["Every transition is moved up by 0.96 eV, which makes the least direct gap 1.98 eV, as in HSE06. That is also its band gap.", "The transition across r²SCAN's least direct gap, at Γ, is forbidden or nearly so: its Kane energy 2|p|²/m is under 0.01 eV. The first transition at that point whose mean Kane energy is 1 eV or more lies 1.56 eV higher.", "Direct absorption that is under 1 per μm, but can still matter in a thick piece, begins at the least direct gap of 1.98 eV.", "Some polarisation reaches 1 per μm at 2.54 eV, and at 3.62 eV all of them do, a spread of 1.08 eV. The first polarisation lies at 10° from a and the last nearly perpendicular to the ab plane, 71° apart.", "Up to 9 eV, the mean ε₂, smoothed by 0.1 eV, has peaks of 2.2 at 4.7 eV, 2.3 at 6.4 eV, 2.6 at 7.4 eV and 2.6 at 8.1 eV.", "Light of 589 nm lies above the direct gap, so the index there is the real part of a complex one, which we haven't tested and which can change fast with the wavelength. The mean index rises by 0.0843 from 656 to 486 nm, for an Abbe number of 12.0, which doesn't count, since the crystal absorbs at or near those wavelengths.", "Sunlight (AM1.5G) offers 15.1 mA/cm² above the band gap of 1.98 eV, of which a film 500 nm thick on a mirror, with no reflection at its front, absorbs 5.6. With only the radiative loss of a perfect absorber with that gap, a film's efficiency would be 8.5%.", "The remaining notes are on the crystal's structure and ground state.", "At its size, the gap in r²SCAN is typically 20 to 40% too narrow, by our tests, and can be under half the real one."]}, "run_times": {"this_property": ["HSE06 single point with band energies (11 atoms, 100 k-points, bands at 5 k-points): 45 s on 16 vCPUs (Intel Xeon).", "r²SCAN single point with independent-particle optics (11 atoms, 100 k-points, 93 bands, k·p interpolation between the k-points): 90 s on 4 vCPUs (Intel Xeon).", "r²SCAN single point with independent-particle optics (11 atoms, 100 k-points, 1 k-point for the optics, 16 empty bands): 28 s on 4 vCPUs (Intel Xeon).", "Together these used 20 vCPU-minutes."]}}